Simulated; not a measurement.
{"formula": "W2Pd3Pt", "space_group": "Pmm2", "property": "Bader charges", "method": {"name": "r²SCAN, with Bader's analysis of the density", "program": "our DFT code", "known_error": "In our tests on over 100 crystals, our DFT code's and VASP's mean charges of an element differed by 0.01 e in the median, and by about 0.3 e at most, in perchlorates, where our DFT code's match a calculation with all the electrons."}, "notes": ["Sites are numbered by element in the order of the structure's list, and are given only where an element's atoms differ by 0.05 e or more.", "A Bader charge is not an oxidation state: in a salt it's usually smaller, and in an alloy it also counts how the atoms share the space.", "Our own script averages the atoms' charges, and gives any maximum of the density on a bond between two like atoms of a non-metal or metalloid to those atoms.", "Electrons between the atoms, as in an electride, count as an atom's unless the density has a maximum there.", "The values leave out spin–orbit coupling."], "structure": {"cell": {"a": 2.761, "b": 3.939, "c": 8.224}, "sites": [["W", "1a", 0, 0, 0], ["W", "1d", 0.5, 0.5, 0.499], ["Pd", "1a", 0, 0, 0.3367], ["Pd", "1a", 0, 0, 0.6643], ["Pd", "1d", 0.5, 0.5, 0.8309], ["Pt", "1d", 0.5, 0.5, 0.1619]], "relaxed_in": "r²SCAN", "starting_structure": "a calculated one from the Open Quantum Materials Database"}, "values": {"mean_charges_e": {"W": 0.98, "Pd": -0.41, "Pt": -0.73}, "charges_of_unlike_sites_e": {"W1": 1.03, "W2": 0.94, "Pd1": -0.37, "Pd2": -0.44, "Pd3": -0.42}, "mean_basin_volumes_Å3": {"W": 13.9, "Pd": 14.9, "Pt": 16.9}}, "ground_state": {"method": "r²SCAN", "program": "our DFT code", "energy_above_hull_meV_per_atom": 21, "magnetic_order": "none"}, "run_times": {"this_property": ["Our DFT code, r²SCAN single point with Bader charges (6 atoms, 936 k-points): 33 s on 4 vCPUs (AMD EPYC)."]}}